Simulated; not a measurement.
{"conductor": "Ta (bcc)", "boundary": "Σ51 (1 1 10)[1-10] symmetric tilt boundary", "disorientation_deg": 16.1, "series": ["The resistance of grain boundaries in Ta (bcc): symmetric tilt about [1-10]", "The resistance of the Σ51 (1 1 10)[1-10] symmetric tilt boundary in cubic conductors"], "method": "Landauer transmission at zero bias between two semi-infinite perfect crystals, from plane-wave PAW DFT in our DFT code, in r²SCAN, PBEsol, LAK (the meta-GGA of Lebeda, Aschebrock and Kümmel) and PBEsol+SOC (with spin–orbit coupling), all on one structure. The junction's potential comes from a slab of 151 atoms, with about 15 Å or more of each crystal, k-points that span 38 Å or more, a Gaussian smearing of 0.1 eV and no search for lower electronic states. Each crystal's potential comes from a bulk run of its own. The plane waves fade out smoothly around 330 eV in r²SCAN, 300 eV in PBEsol, 570 eV in LAK and 300 eV in PBEsol+SOC. The conductance per area, G, is averaged over the electrons' energies at 300 K, with the atoms at rest, and is summed over 259 inequivalent k-points in r²SCAN, which the program refined. With G₁ and G₂ the perfect crystals' ballistic conductances, the specific resistance is 1/G − (1/G₁ + 1/G₂)/2, a formula that takes the arriving electrons' directions to be randomised. 1 fΩ m² is 10⁻¹⁵ Ω m². In r²SCAN, PBEsol, LAK and PBEsol+SOC we left out the program's second self-consistent run, at 300 K and on refined k-points.", "structure_found_by": "The clean boundary is flat, ordered and at 0 K. 3,412 trials on interatomic potentials, ranked by the learned potential PET-MAD, proposed its forms. r²SCAN relaxed the best in a periodic bicrystal, whose boundaries are about 13 Å apart, and this is the lowest that ended soundly, or the simplest that ties with it. It was then set between two perfect crystals at r²SCAN's lattice, which were held at the offset of that bicrystal's grains, and r²SCAN relaxed the 19 Å between them again, in a slab with about 7 Å or more of each.", "tests": "On 15 ordered grain boundaries in 11 conductors, 25 Å of each crystal in the slab changed the resistance by at most 0.5%. Relaxing a region about 10 Å thicker around each of those boundaries changed its resistance by at most 2%. As a second code, SIESTA with TBtrans repeated 200 of our smaller ordered boundaries in PBEsol, on the same structures and by the same formula. Of those, 95 had a guest, and 183 were drawn at random. It gave no result on 2 more. Our DFT code's whole resistance differed from SIESTA's by a median 1.3%, and by at most 20%.", "lab_check": "This method missed its lab check. As a share of what measured polycrystals show for each boundary crossed, which is itself uncertain by up to twofold, the median resistance of clean coincidence boundaries was about 90% in Al, 20% in Cu and 20% in Ni. Against less certain measurements it was about 50% in Au and 80% in Mo. Aluminium's coherent twin resisted 9 times as much as in its one measurement, in each of two programs. Earlier studies by this method missed too, as real boundaries in bulk metals resisted more than the calculated ones.", "results": {"r²SCAN": {"specific_resistance_fOhm_m2": 0.571, "conductance_per_fOhm_m2": 0.8797, "perfect_crystal's_ballistic_conductance_per_fOhm_m2": 1.77, "percent_of_channels_reflected": 50.2, "program's_estimate_of_the_k_sum's_error_in_the_conductance_percent": 0.7}, "PBEsol": {"specific_resistance_fOhm_m2": 0.544, "conductance_per_fOhm_m2": 0.9128, "perfect_crystal's_ballistic_conductance_per_fOhm_m2": 1.81, "percent_of_channels_reflected": 49.7, "program's_estimate_of_the_k_sum's_error_in_the_conductance_percent": 0.8}, "LAK": {"specific_resistance_fOhm_m2": 0.599, "conductance_per_fOhm_m2": 0.8386, "perfect_crystal's_ballistic_conductance_per_fOhm_m2": 1.69, "percent_of_channels_reflected": 50.3, "program's_estimate_of_the_k_sum's_error_in_the_conductance_percent": 0.8}, "PBEsol+SOC": {"specific_resistance_fOhm_m2": 0.555, "conductance_per_fOhm_m2": 0.9019, "perfect_crystal's_ballistic_conductance_per_fOhm_m2": 1.81, "percent_of_channels_reflected": 50.0, "program's_estimate_of_the_k_sum's_error_in_the_conductance_percent": 0.9}}, "range_across_methods_as_percent_of_their_mean": 9.7, "resistivity_that_one_such_boundary_across_a_line_every_10_nm_would_add_uOhm_cm": {"r²SCAN": 5.71, "PBEsol": 5.44, "LAK": 5.99, "PBEsol+SOC": 5.55}, "copper_calculated_likewise": {"boundary": "Σ5 (210)[001] symmetric tilt boundary", "specific_resistance_fOhm_m2": {"r²SCAN": 0.142, "PBEsol": 0.14, "LAK": 0.146}, "this_boundary's_over_that": {"r²SCAN": 4.0, "PBEsol": 3.9, "LAK": 4.1}}, "the_boundary": {"about": "In r²SCAN, for the clean boundary in the periodic bicrystal. A bond joins atoms within 3.99 Å. An atom is disturbed if its neighbours lie, as a root mean square, over a tenth of the shortest bond from their places in either grain.", "lattice_constants_A": [3.305, 3.305, 3.305], "energy_J_m2": 1.097, "excess_volume_A3_per_A2": 0.06, "repeat's_area_A2": 55.2, "the_boundary's_plane_is": "no mirror or glide plane", "disturbed_atoms_per_nm2": 30.8, "net_bonds_missing_per_nm2": 0.0, "shortest_distances_A": {"bicrystal": {"Ta–Ta": 2.59}, "bulk": {"Ta–Ta": 2.86}}}, "its_electrons": {"method": "r²SCAN", "percent_reflected_at_0.15_eV_below_the_Fermi_level_at_it_and_0.15_eV_above": [52, 50, 49], "least_and_most_Bader_charge_e": {"between_the_crystals": {"Ta": [-0.17, 0.06]}, "in_the_lower_crystal": {"Ta": 0.0}}}, "structure": {"repeat_in_the_plane_A": [[4.6737, 0.0, 0.0], [0.0, 11.8006, 0.0]], "lower_crystal": {"fills_the_heights_below_A": 3.794, "vectors_A": [[-4.6737, 0.0, 0.0], [0.0, -11.8006, 0.0], [2.3369, 2.3138, 0.3272]], "atoms_A": [["Ta", 0.679, 4.743, 6.576]]}, "atoms_between_A": [["Ta", 0.676, 9.828, 3.963], ["Ta", 3.013, 0.357, 4.28], ["Ta", 0.684, 2.66, 4.61], ["Ta", 3.022, 4.971, 4.928], ["Ta", 0.682, 7.282, 5.267], ["Ta", 3.008, 9.605, 5.594], ["Ta", 0.661, 0.132, 5.921], ["Ta", 3.015, 2.438, 6.259], ["Ta", 0.7, 4.739, 6.574], ["Ta", 3.038, 7.038, 6.899], ["Ta", 0.672, 9.377, 7.226], ["Ta", 2.961, 11.703, 7.558], ["Ta", 0.648, 2.212, 7.916], ["Ta", 3.069, 4.507, 8.237], ["Ta", 0.755, 6.792, 8.521], ["Ta", 3.032, 9.151, 8.844], ["Ta", 0.542, 11.471, 9.179], ["Ta", 2.905, 2.003, 9.552], ["Ta", 0.797, 4.287, 9.918], ["Ta", 3.199, 6.549, 10.146], ["Ta", 0.771, 8.931, 10.433], ["Ta", 2.734, 11.24, 10.829], ["Ta", 0.393, 1.787, 11.157], ["Ta", 3.279, 4.081, 11.676], ["Ta", 1.003, 6.344, 11.789], ["Ta", 3.28, 8.697, 11.981], ["Ta", 0.161, 11.078, 12.565], ["Ta", 2.464, 1.535, 12.713], ["Ta", 1.168, 4.004, 13.478], ["Ta", 3.505, 6.272, 13.478], ["Ta", 1.168, 8.537, 13.478], ["Ta", 4.546, 1.535, 14.243], ["Ta", 2.176, 11.078, 14.392], ["Ta", 3.731, 8.697, 14.975], ["Ta", 1.334, 6.344, 15.168], ["Ta", 3.732, 4.081, 15.281], ["Ta", 1.944, 1.787, 15.8], ["Ta", 4.276, 11.24, 16.128], ["Ta", 1.566, 8.931, 16.524], ["Ta", 3.811, 6.549, 16.811], ["Ta", 1.539, 4.287, 17.039], ["Ta", 4.106, 2.003, 17.405], ["Ta", 1.795, 11.471, 17.777], ["Ta", 3.978, 9.151, 18.112], ["Ta", 1.582, 6.792, 18.436], ["Ta", 3.941, 4.507, 18.72], ["Ta", 1.689, 2.212, 19.041], ["Ta", 4.05, 11.703, 19.399], ["Ta", 1.665, 9.377, 19.73], ["Ta", 3.973, 7.038, 20.058], ["Ta", 1.637, 4.739, 20.383], ["Ta", 3.996, 2.438, 20.698], ["Ta", 1.676, 0.132, 21.035], ["Ta", 4.002, 9.605, 21.363], ["Ta", 1.655, 7.282, 21.69], ["Ta", 3.989, 4.971, 22.028], ["Ta", 1.653, 2.66, 22.346], ["Ta", 3.998, 0.357, 22.677], ["Ta", 1.661, 9.828, 22.994]], "upper_crystal": {"fills_the_heights_above_A": 23.163, "vectors_A": [[4.6737, 0.0, 0.0], [0.0, 11.8006, 0.0], [-2.3369, -2.3138, 0.3272]], "atoms_A": [["Ta", 3.995, 7.057, 20.054]]}}, "run_times": ["r²SCAN relaxation between two leads, in our DFT code (101 atoms): 23 s on one H100.", "r²SCAN transmission in our DFT code (151 atoms): 335 s on one H100.", "PBEsol transmission in our DFT code (151 atoms): 216 s on one H100.", "LAK transmission in our DFT code (151 atoms): 195 s on one H100.", "PBEsol+SOC transmission in our DFT code (151 atoms): 1,592 s on one H100."]}